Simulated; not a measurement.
{"formula": "MgSnN2", "space_group": "Pna2_1", "property": "surface energy and band edges", "of": {"face": "(0 1 0)", "termination": "MgSnN2, with MgSnN2 at 1.72 Å beneath it as cut", "pattern": "1 of 2 that end so"}, "method": {"name": "r²SCAN on a slab, with HSE06 for the band edges that are marked so", "program": "dft", "known_error": "In our tests on ten faces, ionisation energies were on average 0.4 eV off in HSE06 and 0.8 in r²SCAN, and up to 1.1 and 1.7 too low (MgO), and seven faces' affinities 0.3 and 0.4 eV off on average, and up to 0.9 and 1.2; the surface energy is untested."}, "notes": ["The band edges are the crystal's own, and leave out the face's states in the gap.", "The cut breaks 6.2 Mg–N (2.09 Å) and 6.2 Sn–N (2.07 Å) bonds per nm², for the two new faces together.", "The slab is bare and stoichiometric. A learned potential (PET-OMat) chose its cut and starting positions, from which r²SCAN relaxed it, with its middle held. A reconstruction may have been missed.", "The values leave out spin–orbit coupling.", "The remaining notes are on the crystal's structure and ground state.", "The gap in r²SCAN is typically 20 to 30% too narrow, by our tests."], "structure": {"cell": {"a": 5.913, "b": 6.878, "c": 5.477}, "sites": [["Mg", "4a", 0.0831, 0.1246, 0], ["Sn", "4a", 0.0834, 0.6257, 0.0029], ["N", "4a", 0.0788, 0.6221, 0.382], ["N", "4a", 0.0852, 0.1276, 0.3843]], "relaxed_in": "r²SCAN", "starting_structure": "a calculated one from the Materials Project", "slab": {"atoms": 48, "thickness_A": 20.6, "surface_cell": {"a": 5.48, "b": 5.91, "gamma": 90.0}}}, "values": {"surface_energy_J_per_m2": 1.77, "ionisation_energy_eV": 5.61, "electron_affinity_eV": 4.03, "ionisation_energy_hse06_eV": 6.03, "electron_affinity_hse06_eV": 3.76, "gap_at_face_eV": 1.3, "filled_surface_states_above_valence_top_eV": 0.28, "tensile_surface_stress_averaged_over_directions_N_per_m": -0.5, "outer_atoms_move_out_from_slab_middle_A": {"N": -0.01, "Mg": -0.1, "Sn": -0.21}}, "ground_state": {"method": "r²SCAN", "program": "dft", "energy_above_hull_meV_per_atom": 0, "magnetic_order": "none"}, "notes_on_the_results": {"notes": ["Another cut of this face gives 1.8 J/m²."]}, "run_times": {"this_property": ["The learned potential PET-OMat, first guess at the structure, which DFT may not use (16 atoms): 10 s on 4 vCPUs (AMD EPYC).", "The learned potential PET-OMat, screening and relaxations of candidate slabs, 5 runs (at most 128 atoms): from 33 s (1 face) to 7.1 min (13 faces) on 16 vCPUs (AMD EPYC), summing to 12 min.", "r²SCAN relaxation in a fixed cell, 6 runs (cell with vacuum): from 12 s (32 atoms, 9 k-points, 4 steps) to 42 s (48 atoms, 20 k-points, 4 steps) on 16 vCPUs (AMD EPYC), summing to 2.1 min.", "r²SCAN single point, 10 runs: from 18 s (48 atoms, 12 k-points, cell with vacuum) to 4.3 min (80 atoms, 60 k-points, cell with vacuum) on 16 vCPUs (AMD EPYC), summing to 9.9 min.", "r²SCAN single point, 9 runs: from 11 s (16 atoms, 72 k-points) to 49 s (32 atoms, 16 k-points, cell with vacuum) on 4 vCPUs (AMD EPYC), summing to 3.8 min.", "r²SCAN single point with band energies, 3 runs (48 atoms, cell with vacuum): from 45 s (16 k-points, bands at 28 k-points) to 73 s (30 k-points, bands at 29 k-points) on 16 vCPUs (AMD EPYC), summing to 3.0 min.", "r²SCAN single point with band energies, 2 runs (16 atoms, bands at 1 k-point): 10 s (36 k-points) and 12 s (54 k-points) on 4 vCPUs (AMD EPYC).", "HSE06 single point (16 atoms, 54 k-points): 24 s on 16 vCPUs (AMD EPYC).", "HSE06 single point, 3 runs (32 atoms, 9 k-points, cell with vacuum): 3.4 to 4.7 min each on 16 vCPUs (AMD EPYC), summing to 12 min.", "Together these used 11 vCPU-hours.", "These runs were for 5 cuts of its faces together."]}}